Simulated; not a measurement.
{"property": "core-level binding energies and their shifts (XPS)", "surface": "bare θ-TaN(0001), ending in Ta", "species": "HfCl4 (hafnium tetrachloride), after a reaction on the surface. It is split into Cl2Hf (bonded to the surface's Ta) and 2 × Cl (bonded to the surface's Ta). Within the adsorbate 2 Hf–Cl bonds opened.", "structure_from": "r²SCAN+rVV10 in our DFT code relaxed it, after a search with a learned potential. That search was for the whole adsorbate and met this product on the way, so other products may lie lower, and the barrier to it wasn't calculated. In that functional it lies at -4.26 eV from the clean slab and the free adsorbate.", "series": ["Core levels of the products of the adsorption of compounds of Hf on bare θ-TaN(0001), ending in Ta, changing the ligands", "Core levels of the products of the adsorption of the compounds MCl4 on bare θ-TaN(0001), ending in Ta, changing the central atom M", "Core levels of the products of the adsorption of HfCl4 on the bare close-packed faces of TiN, TaN and WC, changing the compound"], "slab": "The slab was cut from the bulk crystal, with 7 atomic layers, and Ta outermost on both sides. The lowest 3 are held at the bulk's places. Here its cell has 48 Ta, 36 N, Hf and 4 Cl in all, on 0.89 nm², which makes 1.12 of the added species per nm². θ-TaN has the structure of WC, and isn't the usual hexagonal phase, ε. Barrier films are mostly cubic or amorphous. The clean face is metastable, as a rearranged form of a slab of 84 atoms lies about 2.9 eV lower in r²SCAN+rVV10.", "definition": "A binding energy is the energy that takes one electron out of that atom's core shell, with the other electrons relaxed and the nuclei held, as in the main line of an X-ray photoelectron spectrum (XPS). It counts from the Fermi level. For a shift from a gas, the clean face's work function is added. A shift is this line less the other, so that a positive one is a higher binding energy. Its initial-state part is the change in the depth of the shell's Kohn–Sham level without a hole, and its final-state part is the rest, which is negative where the hole is better screened. Satellites, multiplets and vibrations are left out.", "method": "Plane-wave PAW DFT in VASP 6.6.1, in r²SCAN, RPBE and PBEsol, all on that one structure, with a cutoff of 450 eV, real-space projectors, Gaussian smearing of 0.15 eV, a shifted 3×3 mesh, and the Coulomb kernel cut off across the vacuum. The PAW files are Ta_pv, N_GW, Hf_sv_GW and Cl_GW. Each energy is the difference of two self-consistent total energies, with and without the hole (ΔSCF). The hole is spherical and has no spin, and the rest of the core is frozen. The runs have no spin. The electron goes to the Fermi level. Our own classical correction, for a charge and its mirror image with the calculated dipole, takes out the repulsion of the hole's periodic images. Charges are Bader's, from critic2, and count the hole's own. They're only a rough guide to a shift, since a hole makes its atom's basin swell, and the border between two atoms of one element moves easily. So a species' gain of Bader electrons overstates what the hole draws from the slab, most of all where its atom is bonded to the surface. A bond here is a distance within about 0.4 Å of the sum of two covalent radii.", "scale": "The calculation gives only differences, so each functional is made to match one measured line of each element, which no shift depends on: Hf 4f7/2 at 14.2 eV from the Fermi level in hafnium (as given by the X-Ray Data Booklet); Cl 2p3/2 at 207.39 eV in HCl gas (as given by Beach, 1985); Ta 4f7/2 at 21.6 eV from the Fermi level in tantalum (as given by the X-Ray Data Booklet); N 1s at 405.52 eV in NH3 gas (as given by Jana and Herbert, 2023).", "known_errors": "Our lab check was on faces of metals, clean and with atoms or small molecules. r²SCAN missed 19 measured shifts of the substrate's own top atoms by 0.07 eV on average, or 20% of their mean size (RPBE by 0.06 eV and PBEsol by 0.06 eV), and by 0.1 at most, and had the right sign in 15 of the 15 of 0.2 eV or more. It missed 34 binding energies by 0.20 eV on average, or 0.05% (RPBE by 0.26 eV and PBEsol by 0.27 eV), and by 0.7 at most. In a change of those from one species or surface to another it missed by 0.29 eV, or 23% of the changes' mean size. That met our own marks. It had no case like this one, with such a species on this sort of substrate, so these values' errors may be larger. A transition metal's own line in a compound is less sure: r²SCAN missed 6 measured shifts of Ti, Cr, Fe and Co between gases by 0.45 eV on average, or 18% (HSE06 by 0.30 eV). The scale of Hf and Ta is set in a metallic crystal, and carries over to other materials less well. On such scales r²SCAN's binding energies of gases were off from measurements by -0.1 to +0.1 eV for Sn, -1.2 to -0.3 eV for Ti, -1.1 to -0.3 eV for Cr, +0.3 to +0.4 eV for Fe and +0.2 to +0.9 eV for Co (at most 0.3%), and no other element was tested. A distance between such a line and another element's has that error too, and shifts between like compounds should be surer. On the molecules by which we chose the PAW files, r²SCAN's shifts differed on average from those of all-electron PySCF, whose whole core relaxes, by 0.04 eV for Hf (2%; 3 molecules; 0.25 eV in the final-state part alone), 0.09 eV for Cl (3%; 7 molecules; 0.03 eV in the final-state part alone), 0.19 eV for Ta (6%; 3 molecules; 0.07 eV in the final-state part alone) and 0.04 eV for N (1%; 8 molecules; 0.02 eV in the final-state part alone). In tests on Al, Cu or Ru, a line moved by 0.02 eV on average and 0.07 at most with the holes twice as far apart, at the same coverage (6 holes, in PBEsol); by 0.01 eV on average and 0.02 at most with a finer k-mesh (6 holes, in PBEsol); by 0.04 eV on average and 0.14 at most with a cutoff of 600 eV and exact projectors (6 holes, in r²SCAN). At the top of a tall species the holes' distance moved one by 0.11 eV. No thicker slab of a metal was tested. No shift of a surface species from a free molecule was checked against measurements, and such a one also has the error of the face's vacuum level. The lines are for this coverage, and include the field of the species in the other cells. In three PBEsol tests outside metals, a quarter of the coverage moved a line by 0.14 to 0.37 eV, or 14 to 27% of the species' change to the vacuum level. A line also depends on its structure: bonds 0.02 Å shorter moved one molecule's Hf 4f by 0.22 eV.", "substrate": {"about": "Its own lines are of a hole in a supercell of 128 atoms of the bulk crystal, at the slab's calculated lattice. The scales' crystals have lattices of their own, so even a pure metal's line can differ a little from the one that sets its scale.", "binding_energy_eV": {"Ta 4f7/2": {"r²SCAN": 23.52, "RPBE": 23.37, "PBEsol": 23.3}, "N 1s": {"r²SCAN": 397.9, "RPBE": 398.02, "PBEsol": 398.23}}, "clean_face's_work_function_eV": {"r²SCAN": 5.14, "RPBE": 4.93, "PBEsol": 5.16}, "work_function_with_the_species_in_r²SCAN_eV": 4.1}, "lines": [{"line": "Hf 4f7/2", "atom": "Hf1", "which_is": "Hf in Cl2Hf, bonded to 2 Cl, and to 3 Ta of the surface", "atoms_like_it_with_itself": 1, "bond_lengths_ang": {"Cl": [2.41, 2.47], "surface Ta": [2.77, 2.77, 3.18]}, "height_over_the_clean_face's_outermost_heavy_atom_ang": 2.3, "binding_energy_eV": {"r²SCAN": 14.75, "RPBE": 14.76, "PBEsol": 14.75}, "shifts": [{"from": "free HfCl4's Hf bonded to 4 Cl", "eV": {"r²SCAN": -4.37, "RPBE": -4.22, "PBEsol": -3.98}, "initial-state_part_in_r²SCAN_eV": -0.81, "final-state_part_in_r²SCAN_eV": -3.56}], "in_r²SCAN": {"bader_charge_without_and_with_the_hole_e": [1.2, 0.72], "species'_gain_of_bader_electrons_with_the_hole": 1.36, "correction_for_the_hole's_images_already_included_eV": 0.0}}, {"line": "Cl 2p3/2", "atom": "Cl2", "which_is": "Cl, bonded to 3 Ta of the surface", "atoms_like_it_with_itself": 2, "bond_lengths_ang": {"surface Ta": [2.49, 2.51, 2.57]}, "height_over_the_clean_face's_outermost_heavy_atom_ang": 1.8, "binding_energy_eV": {"r²SCAN": 200.24, "RPBE": 200.3, "PBEsol": 200.35}, "shifts": [{"from": "free HfCl4's Cl bonded to Hf", "eV": {"r²SCAN": -0.74, "RPBE": -0.79, "PBEsol": -0.64}, "initial-state_part_in_r²SCAN_eV": 2.15, "final-state_part_in_r²SCAN_eV": -2.89}], "in_r²SCAN": {"bader_charge_without_and_with_the_hole_e": [-0.73, -0.2], "species'_gain_of_bader_electrons_with_the_hole": 0.55, "correction_for_the_hole's_images_already_included_eV": 0.0}}, {"line": "Cl 2p3/2", "atom": "Cl3", "which_is": "Cl in Cl2Hf, bonded to Hf, and to Ta of the surface", "atoms_like_it_with_itself": 2, "bond_lengths_ang": {"Hf": [2.47], "surface Ta": [2.68]}, "height_over_the_clean_face's_outermost_heavy_atom_ang": 2.8, "binding_energy_eV": {"r²SCAN": 199.07, "RPBE": 199.11, "PBEsol": 199.15}, "shifts": [{"from": "free HfCl4's Cl bonded to Hf", "eV": {"r²SCAN": -1.92, "RPBE": -1.98, "PBEsol": -1.83}, "initial-state_part_in_r²SCAN_eV": 0.59, "final-state_part_in_r²SCAN_eV": -2.51}], "in_r²SCAN": {"bader_charge_without_and_with_the_hole_e": [-0.7, -0.08], "species'_gain_of_bader_electrons_with_the_hole": 0.69, "range_of_the_like_atoms'_initial-state_shifts_from_this_one_eV": [0.0, 0.09], "correction_for_the_hole's_images_already_included_eV": -0.02}}, {"line": "Ta 4f7/2", "atom": "Ta4", "which_is": "surface Ta bonded to 3 N, and to Cl and Hf of the species", "atoms_like_it_with_itself": 2, "bond_lengths_ang": {"N": [2.2, 2.21, 2.23], "species Cl": [2.57], "species Hf": [2.77]}, "height_over_the_clean_face's_outermost_heavy_atom_ang": 0.0, "binding_energy_eV": {"r²SCAN": 22.44, "RPBE": 22.41, "PBEsol": 22.4}, "shifts": [{"from": "the substrate's own line", "eV": {"r²SCAN": -1.09, "RPBE": -0.96, "PBEsol": -0.9}, "initial-state_part_in_r²SCAN_eV": -0.64, "final-state_part_in_r²SCAN_eV": -0.45}], "in_r²SCAN": {"bader_charge_without_and_with_the_hole_e": [0.88, 0.21], "correction_for_the_hole's_images_already_included_eV": 0.0}}, {"line": "Ta 4f7/2", "atom": "Ta5", "which_is": "surface Ta bonded to 3 N, and to Cl and Hf of the species", "atoms_like_it_with_itself": 1, "bond_lengths_ang": {"N": [2.28, 2.28, 2.29], "species Cl": [2.7], "species Hf": [3.18]}, "height_over_the_clean_face's_outermost_heavy_atom_ang": 0.1, "binding_energy_eV": {"r²SCAN": 22.91, "RPBE": 22.85, "PBEsol": 22.84}, "shifts": [{"from": "the substrate's own line", "eV": {"r²SCAN": -0.62, "RPBE": -0.52, "PBEsol": -0.46}, "initial-state_part_in_r²SCAN_eV": -0.19, "final-state_part_in_r²SCAN_eV": -0.43}], "in_r²SCAN": {"bader_charge_without_and_with_the_hole_e": [0.9, 0.24], "correction_for_the_hole's_images_already_included_eV": 0.0}}, {"line": "Ta 4f7/2", "atom": "Ta6", "which_is": "surface Ta bonded to 3 N, and to Cl of the species", "atoms_like_it_with_itself": 5, "bond_lengths_ang": {"N": [2.22, 2.22, 2.27], "species Cl": [2.49]}, "height_over_the_clean_face's_outermost_heavy_atom_ang": 0.0, "binding_energy_eV": {"r²SCAN": 22.77, "RPBE": 22.72, "PBEsol": 22.71}, "shifts": [{"from": "the substrate's own line", "eV": {"r²SCAN": -0.75, "RPBE": -0.65, "PBEsol": -0.6}, "initial-state_part_in_r²SCAN_eV": -0.32, "final-state_part_in_r²SCAN_eV": -0.43}], "in_r²SCAN": {"bader_charge_without_and_with_the_hole_e": [0.94, 0.3], "range_of_the_like_atoms'_initial-state_shifts_from_this_one_eV": [0.0, 0.2], "correction_for_the_hole's_images_already_included_eV": 0.0}}], "agreement_of_the_functionals": {"shifts_whose_sign_they_agree_on": 6, "shifts_whose_sign_they_disagree_on": 0, "their_mean_span": "0.20 eV, or 13% of the shifts' mean size"}, "clean_face's_top_atoms'_binding_energies_in_r²SCAN_eV": ["Ta bonded to 3 N, 0.0 Å deep: 22.60", "Ta bonded to 6 N, 2.9 Å deep: 23.29"], "structure": {"about": "In Å, with z along the outward normal. The atoms with lines are numbered, and the rest of the species and the slab's nearest atoms follow.", "cell_ang": [[10.15, 0.0, 0.0], [-5.075, 8.79, 0.0], [0.0, 0.0, 22.0]], "atoms": ["Hf1 0.00 0.00 0.00", "Cl2 2.05 2.45 -0.47", "Cl3 -1.22 2.10 0.47", "Ta4 -1.39 -0.55 -2.33", "Ta5 1.15 -2.00 -2.19", "Ta6 -3.96 -2.06 -2.29", "Cl 1.19 -2.04 0.51", "Cl -3.15 -0.54 -0.47", "N -0.54 0.93 -3.73", "N -0.52 -2.01 -3.74", "N -3.08 -3.47 -3.76", "N -5.62 -2.00 -3.76", "N -3.11 -0.54 -3.74", "N 2.00 -0.56 -3.74", "N 2.00 -3.47 -3.73", "Ta 3.76 2.39 -2.29", "Ta 1.14 3.92 -2.29", "Ta -3.96 0.97 -2.29", "Ta 1.17 0.93 -2.34", "Ta -1.40 2.42 -2.18", "Ta -1.39 -0.54 -5.17", "Ta -3.93 -2.00 -5.17", "Ta -6.47 -3.47 -2.30", "Ta -6.45 -0.54 -2.31", "Ta 1.16 -4.93 -2.30", "Ta -1.38 -3.48 -2.31", "Ta 1.16 -2.00 -5.15", "N 2.02 2.42 -3.74"]}, "run_times": ["the ground state of a slab in VASP, in PBEsol and then RPBE and then r²SCAN (89 atoms): 2,639 s on 16 vCPUs (Intel Xeon).", "a core hole of a slab in VASP, in PBEsol and then RPBE and then r²SCAN, 6 runs (89 atoms): 1,795 to 2,886 s each on 16 vCPUs (AMD EPYC, Intel Xeon)."]}